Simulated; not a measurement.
{"formula": "La4FeSb2Se10", "space_group": "Pbcm", "property": "relaxed structure and ground state", "method": {"name": "PBEsol", "program": "dft", "in_general": "The crystal is relaxed with density functional theory in a plane-wave PAW code, using PBEsol, a GGA functional, with spin. DFT starts from a learned potential's guess (PET-MAD or PET-OMat) where that lies near the starting structure, and from the starting structure too where the guess goes far. A few collinear magnetic orders are tried wherever a moment survives, and the relaxation keeps the starting symmetry unless such an order lowers it. All this is at 0 K, for perfectly ordered crystals, without zero-point energy, spin–orbit coupling, a Hubbard U or long-range dispersion forces."}, "values": {"volume_Å3_per_atom": 24.17, "density_g_per_cm3": 6.65, "formation_energy_eV_per_atom": -1.292, "band_gap_eV": 0.18, "least_direct_gap_eV": 0.18, "magnetic_order": "antiferromagnetic", "net_spin_moment_μB_per_formula_unit": 0.0, "largest_atomic_spin_moment_μB": 2.94}, "structure": {"cell": {"a": 15.495, "b": 7.815, "c": 13.575}, "sites": [["La", "4c", 0.1239, 0.25, 0], ["La", "4c", 0.6253, 0.25, 0], ["La", "4d", 0.1887, 0.6243, 0.25], ["La", "4d", 0.435, 0.3692, 0.25], ["Fe", "4c", 0.377, 0.25, 0], ["Sb", "4d", 0.0345, 0.9409, 0.25], ["Sb", "4d", 0.2848, 0.0531, 0.25], ["Se", "4d", 0.1252, 0.2437, 0.25], ["Se", "4d", 0.3747, 0.7549, 0.25], ["Se", "8e", 0.0446, 0.5845, 0.1], ["Se", "8e", 0.2048, 0.5877, 0.5998], ["Se", "8e", 0.2896, 0.0803, 0.6028], ["Se", "8e", 0.4621, 0.0798, 0.1049]], "relaxed_in": "PBEsol", "starting_structure": "a measured one from the Crystallography Open Database", "before_relaxation": {"space_group": "Pbcm", "cell": {"a": 15.596, "b": 7.869, "c": 13.96}, "sites": [["La", "4c", 0.1208, 0.25, 0], ["La", "4c", 0.6236, 0.25, 0], ["La", "4d", 0.188, 0.6262, 0.25], ["La", "4d", 0.4354, 0.371, 0.25], ["Fe", "4c", 0.3764, 0.25, 0], ["Sb", "4d", 0.034, 0.9507, 0.25], ["Sb", "4d", 0.2842, 0.0493, 0.25], ["Se", "4d", 0.1292, 0.2439, 0.25], ["Se", "4d", 0.3706, 0.7579, 0.25], ["Se", "8e", 0.0444, 0.5813, 0.1029], ["Se", "8e", 0.207, 0.5836, 0.6026], ["Se", "8e", 0.2885, 0.0756, 0.6027], ["Se", "8e", 0.4652, 0.0824, 0.1061]]}}, "measured": ["Measured at an unlisted temperature: a = 15.596 Å, b = 7.869 Å and c = 13.960 Å (Zhao et al., Inorganic Chemistry, 2009; COD 4303799). The relaxed volume is 4.0% smaller. In the measured cell, the relaxed fractional coordinates put every atom within 0.08 Å of its measured place."], "notes_on_the_results": {"notes": ["Relaxed La₄FeSb₂Se₁₀: space group Pbcm, 68 atoms in the primitive cell, 24.17 Å³ per atom, 6.65 g/cm³", "Neighbours: La1 and La2 have 10 Se at 3.19 to 3.39 Å. La3 and La4 have 8 Se at 3.00 to 3.16 Å and 1 Sb at 3.40 to 3.44 Å. Fe has 4 Se at 2.35 Å [FeSe₄ tetrahedron]. Sb1 has 8 Se (4 at 2.63 to 2.92 and 4 at 3.34 to 3.45 Å) and 1 La at 3.44 Å. Sb2 has 6 Se (4 at 2.63 to 2.89 and 2 at 3.39 Å) and 1 La at 3.40 Å [2 more Se at 3.49 Å]. Se1 has 3 Sb (1 at 2.75, 1 at 2.89 and 1 at 2.92 Å) and 3 La (1 at 3.13 and 2 at 3.39 Å). Se2 has 1 Sb at 2.71 Å and 5 La at 3.06 to 3.39 Å. Se3 and Se4 have 2 Sb (1 at 2.63 and 1 at 3.34 to 3.45 Å) and 3 La at 3.04 to 3.22 Å. Se5 has 1 Fe at 2.35 Å and 4 La at 3.00 to 3.22 Å. Se6 has 1 Fe at 2.35 Å, 4 La at 3.02 to 3.24 Å and 1 Sb at 3.39 Å. The shortest La–Fe distance is 3.63 Å, Sb–Sb 3.98 Å and Fe–Sb 3.99 Å.", "Formation energy: −1.292 eV per atom, from double hcp La (space group P6_3/mmc), hcp Fe (space group P6_3/mmc, antiferromagnetic in PBEsol, unlike the real metal; PBEsol puts this form 37 meV per atom lower than bcc Fe), rhombohedral Sb (space group R-3m) and trigonal Se (space group P3_121).", "Magnetism: antiferromagnetic, with no net moment. Spins are opposed in all of the Fe–Fe pairs at 5.46 Å and in none at 6.79 Å. The spins form (100) layers 3.8 to 11.7 Å apart, two up and two down. The moments within atomic spheres, whose radii are about 0.4 of each atom's shortest bond and so grow with it, are Fe ±2.94, Se5 ±0.07, Se6 ±0.06 μB.", "This is the lowest state found from 16 collinear starts. On the structure relaxed from parallel spins, rougher runs with fewer k-points give the states these energies in meV per Fe, by the share of Fe–Fe pairs that are opposed: this order (all at 5.46 Å, none at 6.79 Å and none at 12.32 Å), −2.2; all at 5.46 Å, none at 6.79 Å and all at 12.32 Å, −0.9; half at 5.46 Å, none at 6.79 Å and half at 12.32 Å, −0.1; parallel, 0. With the full k-points, and relaxed only where that promised a gain, this state lies 2.5 meV per Fe below parallel spins. Relaxing this order promised next to no gain, so its structure is the one to which the parallel start relaxed. The list leaves out further states, from +0.5 up.", "Band gap (PBEsol): 0.18 eV, direct. That is in the zone of the magnetic cell, which is twice as large as the crystal's primitive cell and folds its bands."]}, "run_times": {"this_calculation": ["The learned potential PET-OMat, first guess at the structure, which DFT may not use (68 atoms): 9 s on 4 vCPUs (AMD EPYC).", "PBEsol single point, 23 runs (spin-polarised): from 32 s (68 atoms, 12 k-points, light settings) to 5.6 min (136 atoms, 6 k-points, light settings) on 16 vCPUs, summing to 44 min.", "PBEsol single point (68 atoms, 8 k-points, light settings): 71 s on 4 vCPUs (Intel Xeon).", "PBEsol relaxation (68 atoms, 12 k-points, spin-polarised, 7 steps): 3.1 min on 16 vCPUs (AMD EPYC).", "PBEsol single point with band energies, 3 runs (136 atoms, 18 k-points, spin-polarised): from 11 min (bands at 11 k-points) to 21 min (bands at 17 k-points) on 16 vCPUs, summing to 47 min.", "Together these used 25 vCPU-hours."]}}